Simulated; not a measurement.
{"formula": "Ga2Se5", "space_group": "C2/m", "property": "band gap", "method": {"name": "HSE06, without phonons or spin–orbit coupling, but for the values that name the coupling", "program": "dft", "known_error": "In our tests on 150 semiconductors to which it gave 1 to 4 eV, HSE06 missed the measured gap by 0.3 eV on average, and was up to about 1 eV too narrow in ionic ones."}, "notes": ["HSE06's band edges were sought on its k-mesh, at points where the ground state's bands lie at or near their edges, and where its own levels pointed to a narrower gap. So a place that symmetry doesn't fix is usually taken from those bands, and is only rough.", "Coordinates of k are in the reciprocal axes of the conventional cell."], "values": {"band_gap_eV": 1.86, "gap_type": "indirect", "valence_top_at": "near k = (0.14, 0.19, 0.08)", "conduction_bottom_at": "near k = (0.47, 0, −0.33)", "least_direct_gap_eV": 2.24, "least_direct_gap_at": "near k = (0.39, 0, −0.45)", "band_gap_with_spin_orbit_eV": 1.84}, "structure": {"cell": {"a": 12.459, "b": 3.781, "c": 9.109, "beta": 125.78}, "sites": [["Ga", "4i", 0.3789, 0, 0.6026], ["Se", "2a", 0, 0, 0], ["Se", "4i", 0.1797, 0, 0.6031], ["Se", "4i", 0.4145, 0, 0.115]], "relaxed_in": "r²SCAN+rVV10", "starting_structure": "a calculated one from the Open Quantum Materials Database"}, "ground_state": {"method": "r²SCAN+rVV10", "program": "dft", "energy_above_hull_meV_per_atom": 33, "band_gap_eV": 1.4, "magnetic_order": "none"}, "notes_on_the_results": {"notes": ["The gap with spin–orbit coupling is HSE06's, less the 0.02 eV that the coupling takes from the gap in r²SCAN on this structure.", "The remaining notes are on the crystal's structure and ground state.", "An estimate puts this formula's other structure higher. It rests on a stored DFT result in the DFT code's r²SCAN+D4, shifted by a fit to the scale of the DFT code's r²SCAN+rVV10. Only the shift depends on a structure that a learned potential relaxed."]}, "run_times": {"this_property": ["HSE06 single point with band energies (7 atoms, 108 k-points, bands at 9 k-points): 2.1 min on 16 vCPUs (AMD EPYC).", "r²SCAN single point, 2 runs (7 atoms): 4 s (60 k-points) and 13 s (225 k-points) on 4 vCPUs (Intel Xeon).", "r²SCAN single point with band energies, 3 runs (7 atoms, 60 k-points): from 6 s (bands at 30 k-points) to 17 s (bands at 116 k-points) on 4 vCPUs (Intel Xeon), summing to 32 s.", "r²SCAN+SOC single point with band energies (7 atoms, 60 k-points, with a search for the band edges): 3.2 min on 16 vCPUs (Intel Xeon).", "Together these used 88 vCPU-minutes.", "Of these, the runs added for a study of the band edges with spin–orbit coupling used 54 vCPU-minutes."]}}